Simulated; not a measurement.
{"formula": "W2SeS3", "space_group": "P-6m2", "property": "relaxed structure and formation energy", "method": {"name": "r²SCAN+rVV10", "program": "our DFT code", "known_error": "On layered crystals in our tests, it missed measured formation enthalpies by 0.08 eV per atom and volumes by 1.9% on average. Its competing phases and elements may have used one too. Put on one zero, their energies agreed within 0.13 meV per atom in nine of ten, but about one magnetic run in fifty ended in another state."}, "notes": ["A learned potential took the relaxation's first steps, and DFT finished it. No distortion of lower symmetry was looked for, except any that an order of spins or orbitals brings, so the crystal may be unstable against one.", "The values with spin–orbit coupling rest on a further run, with no atom moved. All the others leave it out. In our tests on six compounds, our DFT code and VASP differed by 0.01 eV per atom on average in the coupling's effect on the formation energy.", "The hull is built from a list of measured and predicted phases of these elements, in the same method. Most of those were relaxed by a learned potential and then loosely by DFT, which in a few left the potential's cell as it was.", "In our tests the cohesive energies of 22 transition metals missed by 0.4 eV per atom on average, and a compound carries its elements' errors in proportion.", "A label such as W1 counts that element's sites, in the structure's order.", "The formation energy is relative to bcc W, trigonal Se and orthorhombic S₈.", "With spin–orbit coupling a gap in r²SCAN+rVV10 is usually too narrow, so it needn't be nearer the real one than the gap without."], "caution": "Some of these results are doubtful; see the notes after them.", "values": {"formation_energy_eV_per_atom": -0.831, "energy_above_hull_meV_per_atom": 10, "cohesive_energy_eV_per_atom": 5.62, "band_gap_eV": 1.07, "gap_is_direct": false, "least_direct_gap_eV": 1.14, "density_g_per_cm3": 8.03, "volume_Å3_per_atom": 18.72, "magnetic_order": "none", "formation_energy_with_spin_orbit_eV_per_atom": -0.807, "band_gap_with_spin_orbit_eV": 0.89, "least_direct_gap_with_spin_orbit_eV": 0.89, "dimensions_of_bonding": 2, "is_polar": false, "nearest_neighbours_Å": {"W–S": 2.41, "W–Se": 2.51}, "neighbours": {"W1 and W3": "6 S at 2.41 Å and 6 W at 3.20 Å [WS₆ trigonal prism]", "W2": "6 Se at 2.51 Å and 6 W at 3.20 Å [WSe₆ trigonal prism]", "Se": "3 W at 2.51 Å", "S1, S2 and S3": "3 W at 2.41 Å"}, "lowest_mixture_of_other_formulas": [{"formula": "WS2", "space_group": "P6_3/mmc", "share_of_atoms": 0.75, "formation_energy_eV_per_atom": -0.916, "structure_is_from": "the Materials Project"}, {"formula": "WSe2", "space_group": "P6_3/mmc", "share_of_atoms": 0.25, "formation_energy_eV_per_atom": -0.614, "structure_is_from": "the Materials Project"}], "energy_above_that_mixture_meV_per_atom": 10}, "structure": {"cell": {"a": 3.2, "c": 25.322}, "sites": [["W", "1a", 0, 0, 0], ["W", "1b", 0, 0, 0.5], ["W", "2h", "1/3", "2/3", 0.2457], ["Se", "2h", "1/3", "2/3", 0.4328], ["S", "2g", 0, 0, 0.1844], ["S", "2g", 0, 0, 0.307], ["S", "2h", "1/3", "2/3", 0.0613]], "relaxed_in": "r²SCAN+rVV10", "before_relaxation": {"source": "a calculated one from the Alexandria database", "space_group": "P3m1", "cell": {"a": 3.221, "c": 28.5}, "sites": [["W", "1a", 0, 0, 0], ["W", "1a", 0, 0, 0.489], ["W", "1b", "1/3", "2/3", 0.2434], ["W", "1b", "1/3", "2/3", 0.7469], ["Se", "1a", 0, 0, 0.6865], ["Se", "1a", 0, 0, 0.8073], ["S", "1a", 0, 0, 0.1886], ["S", "1a", 0, 0, 0.2982], ["S", "1b", "1/3", "2/3", 0.0548], ["S", "1b", "1/3", "2/3", 0.4342], ["S", "1b", "1/3", "2/3", 0.5438], ["S", "1b", "1/3", "2/3", 0.9452]]}}, "notes_on_the_results": {"notes": ["The crystal's relaxation began in space group P3m1 with 12 atoms in the primitive cell, and ended within 0.03 Å of the higher symmetry of space group P-6m2.", "Through their 6 S, W1 and W3 each share edges with 6 W. Through its 6 Se, W2 shares edges with 6 W.", "The strongest bonds, judged by their lengths, form layers, and the shortest contact between those is S–S at 3.62 Å.", "Another structure of this formula, one from the Materials Project in space group P3m1, lies 17 meV per atom above the crystal.", "No moments survive from a start with parallel spins.", "The band gap is indirect, from Γ to K. The least direct gap lies at K.", "At its size, the gap in r²SCAN+rVV10 is typically 20 to 40% too narrow, by our tests, and can be under half the real one."]}, "run_times": {"relaxation_and_ground_state": ["The learned potential PET-MAD, first guess at the structure, which DFT may not use (12 atoms): 13 s on 4 vCPUs (Intel Xeon).", "Our DFT code, r²SCAN+rVV10 single point, 2 runs (12 atoms): 5 s (36 k-points) and 8 s (49 k-points, spin-polarised) on 4 vCPUs (AMD EPYC).", "Our DFT code, r²SCAN+rVV10 relaxation (12 atoms, 49 k-points, 7 steps): 23 s on 4 vCPUs (AMD EPYC).", "Our DFT code, r²SCAN+rVV10 relaxation (12 atoms, 288 k-points, 2 steps): 11 s on 16 vCPUs (AMD EPYC).", "Our DFT code, r²SCAN+rVV10 single point with band energies, 2 runs (12 atoms, 49 k-points): 6 s (bands at 6 k-points) and 11 s (bands at 53 k-points) on 4 vCPUs (AMD EPYC).", "Our DFT code, r²SCAN+rVV10+SOC single point with band energies, 2 runs (12 atoms, 36 k-points): 9 s (bands at 9 k-points) and 15 s (with a search for the band edges over many further k-points) on 16 vCPUs (AMD EPYC).", "Together these used 14 vCPU-minutes."]}}